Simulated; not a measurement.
{"formula": "Te2O5", "space_group": "P2_1", "property": "spin–orbit splittings at the band edges", "method": {"name": "r²SCAN with spin–orbit coupling", "program": "dft", "known_error": "In our tests on 11 semiconductors with no atom heavier than tellurium, r²SCAN's split-off energies were typically 5% under the measured ones (in Carrier and Wei, arXiv:cond-mat/0403409), while its gaps are usually too narrow, and its spin splittings have had only one test against measurement (Sakano et al., arXiv:1205.3005)."}, "notes": ["The bands, and so the gap, were made self-consistent with spin–orbit coupling, with no atom moved.", "Coordinates of k are in the reciprocal axes of the conventional cell.", "The remaining notes are on the crystal's structure and ground state.", "The gap in r²SCAN is typically 20 to 30% too narrow, by our tests."], "values": {"r²SCAN_gap_without_the_coupling_eV": 2.42, "r²SCAN_gap_with_the_coupling_eV": 2.41, "valence_top_at": "near k = (0.42, 0, 0.11)", "conduction_bottom_at": "near k = (0.01, 0, −0.45)", "valence_spin_splitting_meV": 5, "conduction_spin_splitting_meV": 9, "conduction_spin_splitting_coefficient_α_eV_Å": 0.11}, "structure": {"cell": {"a": 5.411, "b": 4.73, "c": 8.028, "beta": 103.82}, "sites": [["Te", "2a", 0.1379, 0, 0.3785], ["Te", "2a", 0.2562, 0.3864, 0.0106], ["O", "2a", 0.0335, 0.6474, 0.0966], ["O", "2a", 0.1222, 0.347, 0.4884], ["O", "2a", 0.1676, 0.5795, 0.7931], ["O", "2a", 0.333, 0.2075, 0.2237], ["O", "2a", 0.4694, 0.1466, 0.9084]], "relaxed_in": "r²SCAN", "starting_structure": "a measured one from the Crystallography Open Database"}, "ground_state": {"method": "r²SCAN", "program": "dft", "energy_above_hull_meV_per_atom": 0, "magnetic_order": "none"}, "notes_on_the_results": {"notes": ["Without the coupling, neither edge is a threefold level that lies clear of the other bands, so no split-off energy is given.", "Spins at the valence edge: the band's two branches lie 5.1 meV apart. The edge lies 0.119 Å⁻¹ from the zone-boundary point k = (0.5, 0, 0), where time reversal makes them meet, and 7.5 meV higher than the band there. That is more than the splitting, so the edge has been moved by something else, and no Rashba coefficient describes it.", "Spins at the conduction edge: the band's two branches lie 8.5 meV apart. The edge lies 0.040 Å⁻¹ from the zone-boundary point k = (0, 0, 0.5), where time reversal makes them meet, and 2.2 meV lower than the band there. Near that point they part by 2αk, with a linear coefficient α of 0.11 eV Å along [1 0 3] and 0.07 across it. The spins mix Rashba's pattern with a radial one. Their component along any one axis makes up at most 58% of their squared length, with each direction of k weighted by its splitting squared."]}, "run_times": {"this_property": ["r²SCAN+SOC single point with band energies (14 atoms, 48 k-points, with a search for the band edges): 6.0 min on 16 vCPUs (Intel Xeon)."]}}